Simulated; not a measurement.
{"formula": "TiTaO4", "space_group": "I4_1md", "property": "magnetic ordering temperature, exchange couplings and magnons", "method": {"name": "r²SCAN+U (U = 1.4 eV on Ti) fit to collinear orders' energies, with a classical Monte Carlo", "program": "The DFT code and UppASD 6.0.2", "known_error": "On oxides and fluorides with a U it was mostly too low, and came within a quarter of the measured ordering temperature for 7 of 9 in our first test but only 1 of 11 in a second, where it gave 0.1 to 2 times the measured one, and it was far too high for a ferromagnetic iodide."}, "notes": ["These values belong to the calculated collinear order, which may well not be the real one, and another order would have others.", "The couplings are from the energies of collinear orders, with the relaxed crystal held. 13 runs were made, in cells of up to 24 atoms. The k-meshes have 32 to 64 points.", "The model leaves out anisotropy, which can hold a collinear order against a small gain.", "The Curie–Weiss temperature is much rougher than an ordering temperature, and can have the wrong sign where couplings compete.", "A coupling's neighbours are the number of such pairs that an atom of its first site has, on average.", "With the same couplings, quantum spins S would have mean-field and Curie–Weiss temperatures (S + 1)/S times as large as these classical ones.", "With a U the couplings and magnons may still be too strong. Classical spins order too low, which can hide that in the temperature.", "The values leave out spin–orbit coupling.", "The remaining notes are on the crystal's structure and ground state.", "r²SCAN+U can choose the wrong magnetic order, or give one to a crystal that really has none.", "A U can give moments to a compound with one d electron that really has none, as it does the metal SrVO₃, and VO₂, whose ions really pair."], "caution": "Some of these results are doubtful; see the notes after them.", "values": {"neel_temperature_K": null, "mean_field_temperature_K": null, "curie_weiss_temperature_K": 10, "model_keeps_the_order": false, "magnon_bandwidth_meV": null, "mean_spins_with_what_they_induce_μB": {"Ti": 1.0}, "chief_couplings": [{"pair": "Ti–Ti", "distance_Å": 3.67, "neighbours": 4, "spins": "25% opposed", "J_meV": 2.19}, {"pair": "Ti–Ti", "distance_Å": 5.63, "neighbours": 8, "spins": "half opposed", "J_meV": 0.01}, {"pair": "Ti–Ti", "distance_Å": 5.71, "neighbours": 4, "spins": "75% opposed", "J_meV": 0.01}, {"pair": "Ti–Ti", "distance_Å": 6.19, "neighbours": 2, "spins": "opposed", "J_meV": -1.49}, {"pair": "Ti–Ti", "distance_Å": 6.65, "neighbours": 2, "spins": "half opposed", "J_meV": -1.65}, {"pair": "Ti–Ti", "distance_Å": 6.65, "neighbours": 2, "spins": "half opposed", "J_meV": 0.04}]}, "structure": {"cell": {"a": 6.655, "c": 6.192}, "sites": [["Ti", "4a", 0, 0, 0], ["Ta", "4a", 0, 0, 0.4887], ["O", "8b", 0, 0.1981, 0.7373], ["O", "8b", 0, 0.2017, 0.2631]], "relaxed_in": "r²SCAN+U (U = 1.4 eV on Ti)", "starting_structure": "a calculated one from the Materials Project"}, "ground_state": {"method": "r²SCAN+U", "program": "dft", "energy_above_hull_meV_per_atom": 0, "magnetic_order": "antiferromagnetic"}, "notes_on_the_results": {"notes": ["They are fitted to E = −Σ J e·e over pairs of unit vectors, so a positive J favours parallel spins. There are 6 couplings, out to 6.7 Å, which take in those of longer bonds. The fit misses the energies by 0.00 meV per spin, where those energies span 11 meV per spin.", "All of one atom's couplings add up to: Ti +7.35 meV. In such a sum each counts as positive where it favours this order. In the model, parallel spins lie 2.3 meV per spin above this order, with the structure held.", "Cooled in UppASD, the model ends in a spiral or canted state, 0.57 meV per spin below this order. That gain is 13.5% of the cooled state's energy. In that state the Ti–Ti pairs at 3.67 Å that are parallel in this order have a mean cosine of +0.53, and the Ti–Ti pairs at 3.67 Å that are opposed in this order have a mean cosine of 0.00.", "In a classical Monte Carlo (UppASD) the cooled state orders at 14 K, against 33 K in mean field. Since that state isn't the collinear order that was calculated, neither of its temperatures is given as a value."]}, "run_times": {"this_property": ["r²SCAN+U single point, 13 runs (spin-polarised): from 23 s (24 atoms, 36 k-points) to 99 s (24 atoms, 32 k-points) on 4 vCPUs, summing to 10 min.", "UppASD, classical Heisenberg Monte Carlo temperature scan with the model's ground state (4 spins and 44 couplings per cell, supercells of some thousands of spins): 30 s on 16 vCPUs (AMD EPYC).", "Together these used 48 vCPU-minutes."]}}